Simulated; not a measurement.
{"formula": "Ca2NiCoN2", "space_group": "Pmmm", "property": "relaxed structure and formation energy", "method": {"name": "r²SCAN", "program": "dft", "known_error": "On compounds other than oxides and halides in our tests, it missed measured formation enthalpies by 0.06 eV per atom and volumes by 1.6% on average. Its competing phases and elements may have used any of our builds. Put on one zero, their energies agreed within 0.13 meV per atom in nine of ten, but about one magnetic run in fifty ended in another state."}, "notes": ["A learned potential took the relaxation's first steps, and DFT finished it. No distortion of lower symmetry was looked for, except any that an order of spins or orbitals brings, so the crystal may be unstable against one.", "The hull is built from a list of measured and predicted phases of these elements, in the same method. Most of those were relaxed by a learned potential and then loosely by DFT, which in a few left the potential's cell as it was.", "In our tests the cohesive energies of 22 transition metals missed by 0.4 eV per atom on average, and a compound carries its elements' errors in proportion.", "A label such as N1 counts that element's sites, in the structure's order.", "Our list of phases has no other structure of this formula, so none was compared.", "Its gap is called direct or indirect in the zone of the magnetic cell, which is 4 times as large as the crystal's primitive cell and folds its bands.", "r²SCAN can choose the wrong magnetic order, or give one to a crystal that really has none."], "caution": "Some of these results are doubtful; see the notes after them.", "values": {"formation_energy_eV_per_atom": -0.738, "energy_above_hull_meV_per_atom": 0, "cohesive_energy_eV_per_atom": 4.59, "band_gap_eV": 0.15, "gap_is_direct": false, "least_direct_gap_eV": 0.22, "density_g_per_cm3": 4.23, "volume_Å3_per_atom": 14.77, "magnetic_order": "antiferromagnetic", "kind_of_order_is_decided_in_this_method": true, "net_moment_μB_per_formula_unit": 0.0, "dimensions_of_bonding": 3, "is_polar": false, "nearest_neighbours_Å": {"Ni–N": 1.77, "Co–N": 1.78, "Ca–N": 2.49}, "neighbours": {"Ca": "4 N (2 at 2.49 and 2 at 2.50 Å), 4 Ni at 3.06 Å and 4 Co at 3.07 Å [CaN₄ tetrahedron, angles 90 to 120°]", "Ni": "2 N at 1.77 Å (180° apart) and 8 Ca at 3.06 Å", "Co": "2 N at 1.78 Å (180° apart) and 8 Ca at 3.07 Å", "N1": "2 Ni at 1.77 Å (180° apart) and 4 Ca at 2.49 Å [NNi₂Ca₄ octahedron]", "N2": "2 Co at 1.78 Å (180° apart) and 4 Ca at 2.50 Å [NCo₂Ca₄ octahedron]"}, "shortest_distances_of_other_pairs_Å": {"Ca–Ca": 3.5, "Ni–Co": 3.52, "Ni–Ni": 3.55, "Co–Co": 3.55}, "lowest_mixture_of_other_formulas": [{"formula": "CaCoN", "space_group": "P4_2/mmc", "share_of_atoms": 0.5, "formation_energy_eV_per_atom": -0.709, "structure_is_by_analogy": true}, {"formula": "CaNiN", "space_group": "P4_2/mmc", "share_of_atoms": 0.5, "formation_energy_eV_per_atom": -0.76, "structure_is_from": "the Materials Project"}], "energy_above_that_mixture_meV_per_atom": -3}, "structure": {"cell": {"a": 3.55, "b": 3.547, "c": 7.036}, "sites": [["Ca", "2q", 0, 0, 0.2486], ["Ni", "1f", 0.5, 0.5, 0], ["Co", "1h", 0.5, 0.5, 0.5], ["N", "1b", 0.5, 0, 0], ["N", "1g", 0, 0.5, 0.5]], "relaxed_in": "r²SCAN", "before_relaxation": {"source": "a calculated one from the Open Quantum Materials Database", "space_group": "Pmmm", "cell": {"a": 3.505, "b": 3.546, "c": 7.078}, "sites": [["Ca", "2q", 0, 0, 0.2508], ["Ni", "1f", 0.5, 0.5, 0], ["Co", "1h", 0.5, 0.5, 0.5], ["N", "1b", 0.5, 0, 0], ["N", "1g", 0, 0.5, 0.5]]}}, "notes_on_the_results": {"notes": ["Through its 4 N, Ca shares edges with 2 Ca, and corners with 8 Ca (Ca–N–Ca 90 to 180°). That count leaves out Ni and Co.", "The formation energy is relative to fcc Ca, ferromagnetic fcc Ni, ferromagnetic fcc Co (lower in r²SCAN than its usual form) and N₂ molecules.", "In its magnetic order, a distortion shifts atoms by up to 0.01 Å, which is averaged out in the structure that is given.", "Calculated moments can open a gap as narrow as this crystal's in one that is really a metal, as r²SCAN's do in TaSe₂, though a real gap may also be wider."]}, "run_times": {"relaxation_and_ground_state": ["The learned potential PET-OMat, first guess at the structure, which DFT may not use (6 atoms): 10 s on 4 vCPUs (Intel Xeon).", "r²SCAN single point, 12 runs (6 atoms): from 6 s (486 k-points, light settings) to 24 s (1,000 k-points, spin-polarised) on 4 vCPUs (AMD EPYC), summing to 2.4 min.", "r²SCAN single point, 18 runs (spin-polarised): from 10 s (12 atoms, 256 k-points, light settings) to 43 s (24 atoms, 192 k-points) on 16 vCPUs (AMD EPYC), summing to 5.7 min.", "r²SCAN relaxation, 11 runs (spin-polarised): from 7 s (6 atoms, 392 k-points, 6 steps) to 48 s (12 atoms, 243 k-points, 7 steps) on 16 vCPUs (AMD EPYC), summing to 3.4 min.", "r²SCAN relaxation (6 atoms, 448 k-points, 5 steps): 14 s on 4 vCPUs (AMD EPYC).", "r²SCAN relaxation (12 atoms, 224 k-points, spin-polarised, 6 steps): 69 s on 16 vCPUs (AMD EPYC).", "r²SCAN single point with band energies, 4 runs (24 atoms, 192 k-points, spin-polarised): from 22 s (bands at 10 k-points) to 50 s (bands at 85 k-points) on 16 vCPUs (AMD EPYC), summing to 2.4 min.", "Together these used 3.6 vCPU-hours."]}}